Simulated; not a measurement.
{"formula": "La3Au3Sb4", "space_group": "I-43d", "property": "surface energy and band edges", "of": {"face": "(2 1 1)", "terminations": ["Sb, with La at 0.52 Å beneath it as cut", "Au, with 2 Sb at 0.17 Å beneath it as cut"]}, "method": {"name": "r²SCAN+rVV10 on a slab, with HSE06 for the band edges that are marked so", "program": "dft", "known_error": "In our tests on ten faces, ionisation energies were on average 0.4 eV off in HSE06 and 0.8 in r²SCAN, and up to 1.1 and 1.7 too low (MgO), and seven faces' affinities 0.3 and 0.4 eV off on average, and up to 0.9 and 1.2; the surface energy is untested."}, "notes": ["The band edges given are the crystal's own.", "The surface stress is rough: in our test on one face of a metal, it went from 0.8 to 1.9 N/m with the mesh and the thickness.", "The cut breaks 15.8 La–Sb (3.50 to 3.53 Å), 6.3 Au–Sb (2.84 Å) and 6.3 La–Au (3.11 Å) bonds per nm², for the two new faces together.", "The slab's two sides differ, so its energy and stress are their means, and any pair of numbers is in the order of the terminations.", "The slab is bare and stoichiometric. A learned potential (PET-OMat) chose its cut and starting positions, from which r²SCAN+rVV10 relaxed it, with its middle held. A reconstruction may have been missed.", "The remaining notes are on the crystal's structure and ground state.", "Without spin–orbit coupling, a narrow gap in r²SCAN+rVV10 of a compound of Sb, Te, Hg or Tl can be too wide as well as too narrow.", "With spin–orbit coupling a gap in r²SCAN+rVV10 is usually too narrow, so it needn't be nearer the real one than the gap without."], "caution": "Some of these results are doubtful; see the notes after them.", "structure": {"cell": {"a": 10.158}, "sites": [["La", "12a", 0.375, 0, 0.25], ["Au", "12b", 0.875, 0, 0.25], ["Sb", "16c", 0.0846, 0.0846, 0.0846]], "relaxed_in": "r²SCAN+rVV10", "starting_structure": "a calculated one from the Materials Project", "slab": {"atoms": 100, "thickness_A": 20.7, "surface_cell": {"a": 8.8, "b": 14.37, "gamma": 90.0}}}, "values": {"mean_surface_energy_J_per_m2": 1.15, "ionisation_energy_eV": [4.2, 5.13], "electron_affinity_eV": [3.45, 4.37], "ionisation_energy_hse06_eV": [4.27, 5.18], "electron_affinity_hse06_eV": [3.37, 4.28], "work_function_eV": [3.77, 4.7], "mean_tensile_surface_stress_averaged_over_directions_N_per_m": 1.2, "outer_atoms_move_out_from_slab_middle_A": [{"Sb": -0.05}, {"Au": -0.36}]}, "ground_state": {"method": "r²SCAN+rVV10", "program": "dft", "energy_above_hull_meV_per_atom": 0, "magnetic_order": "none"}, "notes_on_the_results": {"notes": ["The slab has no gap, because its faces have states of their own or charge passes between them. Moments or a larger reconstruction could open a gap and lower the energy.", "HSE06 was run on a mesh that is coarse for a slab with no gap, so its band edges are less sure.", "The values leave out spin–orbit coupling, which takes the crystal's gap from 0.75 to 0.64 eV, and can move both band edges.", "Another cut of this face, which the learned potential puts about as low or lower, wasn't calculated to the end or failed a check.", "The remaining notes are on the crystal's structure and ground state.", "The ground state's band edges weren't searched for again with spin–orbit coupling, so its gap with that may be too wide."]}, "run_times": {"this_property": ["The learned potential PET-OMat, first guess at the structure, which DFT may not use (20 atoms): 6 s on 4 vCPUs (AMD EPYC).", "The learned potential PET-OMat, screening and relaxations of candidate slabs, 3 runs (at most 128 atoms): from 76 s (1 face) to 4.5 min (7 faces) on 16 vCPUs (AMD EPYC), summing to 7.6 min.", "r²SCAN+rVV10 single point, 24 runs: from 21 s (40 atoms, 4 k-points, cell with vacuum) to 6.8 min (100 atoms, 28 k-points, cell with vacuum) on 16 vCPUs (AMD EPYC), summing to 69 min.", "r²SCAN+rVV10 single point, 2 runs (20 atoms): 59 s (63 k-points) and 75 s (80 k-points) on 4 vCPUs (AMD EPYC).", "r²SCAN+rVV10 relaxation in a fixed cell, 11 runs (cell with vacuum): from 82 s (60 atoms, 6 k-points, 6 steps) to 9.8 min (100 atoms, 15 k-points, 6 steps) on 16 vCPUs (AMD EPYC), summing to 39 min.", "HSE06 single point with band energies (20 atoms, 3×3×3 k-mesh, bands at 3 k-points): 70 s on 16 vCPUs (AMD EPYC).", "r²SCAN+rVV10 single point with band energies, 2 runs (20 atoms, bands at 1 k-point): 19 s (3×3×3 k-mesh) and 23 s (32 k-points) on 4 vCPUs (AMD EPYC).", "r²SCAN+rVV10 single point with band energies (60 atoms, 16 k-points, bands at 20 k-points, cell with vacuum): 4.4 min on 16 vCPUs (AMD EPYC).", "HSE06 single point, 4 runs (cell with vacuum): from 95 s (40 atoms, 4 k-points) to 13 min (60 atoms, 6 k-points) on 16 vCPUs (AMD EPYC), summing to 24 min.", "Together these used 39 vCPU-hours.", "These runs were for 6 cuts of its faces together."]}}